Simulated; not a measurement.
{"formula": "C12H6MnN2O4", "space_group": "C2/c", "property": "refractive index and optical absorption", "method": {"name": "r²SCAN+rVV10 by independent particles, moved to HSE06's gap, without excitons, local fields, phonons or spin–orbit coupling", "program": "dft", "known_error": "We have no test on magnets, and in our tests on 54 other crystals with direct gaps over 1.2 eV, it missed the refractive index measured below the gap by 3% on average."}, "notes": ["The onsets share the error of HSE06's gap. In our tests on eight chalcogenides of divalent manganese, HSE06 missed the measured gap by 0.3 eV on average, and was about 1 eV too narrow in the one oxide.", "The remaining notes are on the crystal's structure and ground state.", "Without a U, the gap in r²SCAN+rVV10 of a compound with moments on an open d shell can be several times too narrow.", "r²SCAN+rVV10 can choose the wrong magnetic order, or give one to a crystal that really has none."], "caution": "Some of these results are doubtful; see the notes after them.", "values": {"refractive_index_at_long_wavelengths": 1.76, "electronic_permittivity": 3.11, "refractive_index_at_589_nm": 1.84, "refractive_index_at_589_nm_by_polarisation": {"nearly perpendicular to the ab plane": 1.59, "along b": 1.9, "at 9° from a": 2.0}, "birefringence_at_long_wavelengths": 0.37, "birefringence_at_589_nm": 0.406, "abbe_number": 9.2, "onset_of_direct_absorption_at_1_per_μm_eV": 2.79, "onset_above_band_gap_eV": 0.09, "onset_of_direct_absorption_at_10_per_μm_eV": 2.83, "direct_absorption_at_589_nm_per_μm": 0, "efficiency_of_an_ideal_solar_cell_0.5_μm_thick_by_direct_absorption_percent": 6.2}, "structure": {"cell": {"a": 12.084, "b": 14.621, "c": 8.944, "beta": 132.87}, "sites": [["Mn", "4e", 0, 0.034, 0.25], ["C", "8f", 0.0604, 0.244, 0.249], ["C", "8f", 0.133, 0.3247, 0.2762], ["C", "8f", 0.1787, 0.0886, 0.7007], ["C", "8f", 0.2022, 0.1626, 0.209], ["C", "8f", 0.2274, 0.2587, 0.7782], ["C", "8f", 0.2405, 0.324, 0.2621], ["O", "8f", 0.1413, 0.0748, 0.7994], ["O", "8f", 0.1569, 0.0347, 0.5727], ["N", "8f", 0.0988, 0.163, 0.2233], ["H", "8f", 0.1104, 0.3882, 0.3131], ["H", "8f", 0.1462, 0.2621, 0.794], ["H", "8f", 0.2261, 0.0964, 0.1823]], "relaxed_in": "r²SCAN+rVV10", "starting_structure": "a measured one from the Crystallography Open Database"}, "ground_state": {"method": "r²SCAN+rVV10", "program": "dft", "energy_above_hull_meV_per_atom": 219, "magnetic_order": "antiferromagnetic"}, "notes_on_the_results": {"notes": ["Every transition is moved up by 1.48 eV, which makes the least direct gap 2.79 eV, as in HSE06. The band gap in HSE06 is 2.71 eV, and without phonons nothing is absorbed between the two.", "The transition across r²SCAN+rVV10's least direct gap, at Γ, is weak: its Kane energy 2|p|²/m is 0.05 eV, as a mean over polarisations. The first transition at that point whose mean Kane energy is 1 eV or more lies 1.73 eV higher. But absorption is strong just above that gap, so the transition across the least direct gap doesn't describe the edge.", "Up to 10 eV, the mean ε₂, smoothed, has 6 peaks, of which the lowest in energy and the most prominent are 0.83 at 2.9 eV, 2.7 at 5.3 eV, 4.2 at 7.1 eV and 1.2 at 8.3 eV.", "Sunlight (AM1.5G) offers 3.9 mA/cm² above the band gap of 2.71 eV, of which a film 500 nm thick on a mirror, with no reflection at its front, absorbs 2.8 by direct transitions. With only the radiative loss of a perfect absorber with that gap, a film's efficiency would be 6.2%. That is as uncertain as the absorption near the edge.", "The shift exceeds the gap that it corrects, so the strength of the absorption near the edge is uncertain. Where that absorption is strong, the index is uncertain too, even at long wavelengths. In a magnet one shift for all transitions is crude, and those within an ion's own shell, which colour many such crystals, are missing."]}, "run_times": {"this_property": ["HSE06 single point with band energies (50 atoms, 16 k-points, bands at 2 k-points, spin-polarised): 1.9 min on 32 vCPUs (AMD EPYC).", "r²SCAN+rVV10 single point with independent-particle optics, 2 runs (50 atoms, 75 k-points, spin-polarised): 3.5 min (1 k-point for the optics, 72 empty bands) and 52 min (142 empty bands) on 16 vCPUs (AMD EPYC).", "Together these used 16 vCPU-hours."]}}